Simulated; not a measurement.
{"formula": "Sc6GeSb2Se3", "space_group": "C2/m", "property": "relaxed structure and formation energy", "method": {"name": "r²SCAN", "program": "dft", "known_error": "On compounds other than oxides and halides in our tests, it missed measured formation enthalpies by 0.06 eV per atom and volumes by 1.6% on average. Its competing phases and elements may have used any of our builds. Put on one zero, their energies agreed within 0.13 meV per atom in nine of ten, but about one magnetic run in fifty ended in another state."}, "notes": ["A learned potential took the relaxation's first steps, and DFT finished it. No distortion of lower symmetry was looked for, except any that an order of spins or orbitals brings, so the crystal may be unstable against one.", "The values with spin–orbit coupling rest on a further run, with no atom moved. All the others leave it out.", "The hull is built from a list of measured and predicted phases of these elements, in the same method. Most of those were relaxed by a learned potential and then loosely by DFT, which in a few left the potential's cell as it was.", "In our tests the cohesive energies of 22 transition metals missed by 0.4 eV per atom on average, and a compound carries its elements' errors in proportion.", "The states at the Fermi level are averaged over about 0.1 eV.", "A label such as Sc1 counts that element's sites, in the structure's order.", "Our list of phases has no other structure of this formula, so none was compared."], "values": {"formation_energy_eV_per_atom": -1.453, "energy_above_hull_meV_per_atom": 33, "cohesive_energy_eV_per_atom": 4.85, "band_gap_eV": 0.0, "states_at_fermi_level_per_eV_per_atom": 0.35, "unenhanced_sommerfeld_coefficient_mJ_per_K2_per_mol_of_atoms": 0.82, "density_g_per_cm3": 5.11, "volume_Å3_per_atom": 22.29, "magnetic_order": "none", "formation_energy_with_spin_orbit_eV_per_atom": -1.453, "band_gap_with_spin_orbit_eV": 0.0, "states_at_fermi_level_with_spin_orbit_per_eV_per_atom": 0.35, "dimensions_of_bonding": 3, "is_polar": false, "nearest_neighbours_Å": {"Sc–Ge": 2.68, "Sc–Se": 2.73, "Sc–Sb": 2.86}, "neighbours": {"Sc1": "1 Ge at 2.68 Å, 3 Se (2 at 2.77 and 1 at 2.94 Å) and 2 Sb at 2.87 Å", "Sc2": "3 Se (1 at 2.73 and 2 at 2.77 Å) and 3 Sb (2 at 2.86 and 1 at 2.89 Å)", "Sc3": "2 Ge at 2.73 Å, 3 Se (1 at 2.80 and 2 at 2.90 Å) and 1 Sb at 2.87 Å", "Ge": "6 Sc (2 at 2.68 and 4 at 2.73 Å) [octahedron, angles 87 to 93°]", "Sb": "6 Sc (2 at 2.86, 3 at 2.87 and 1 at 2.89 Å) [octahedron, angles 85 to 93°]", "Se1": "6 Sc (2 at 2.73 and 4 at 2.90 Å) [SeSc₆ octahedron, angles 86 to 94°]", "Se2": "6 Sc (4 at 2.77, 1 at 2.80 and 1 at 2.94 Å) [SeSc₆ octahedron, angles 85 to 93°]"}, "shortest_distances_of_other_pairs_Å": {"Sc–Sc": 3.74, "Sb–Sb": 3.95, "Ge–Ge": 3.96, "Ge–Sb": 4.0}, "lowest_mixture_of_other_formulas": [{"formula": "Sc3GeSe2", "space_group": "Immm", "share_of_atoms": 0.5, "formation_energy_eV_per_atom": -1.603, "structure_is_from": "OQMD"}, {"formula": "Sc2SbSe", "space_group": "Pnma", "share_of_atoms": 0.333, "formation_energy_eV_per_atom": -1.494, "structure_is_by_analogy": true}, {"formula": "ScSb", "space_group": "Fm-3m", "share_of_atoms": 0.167, "formation_energy_eV_per_atom": -1.121, "structure_is_from": "the Materials Project"}], "energy_above_that_mixture_meV_per_atom": 33}, "structure": {"cell": {"a": 17.381, "b": 3.963, "c": 7.984, "beta": 103.39}, "sites": [["Sc", "4i", 0.1585, 0, 0.0717], ["Sc", "4i", 0.1614, 0, 0.5899], ["Sc", "4i", 0.4979, 0, 0.2333], ["Ge", "2a", 0, 0, 0], ["Sb", "4i", 0.3323, 0, 0.6652], ["Se", "2c", 0, 0, 0.5], ["Se", "4i", 0.3322, 0, 0.1649]], "relaxed_in": "r²SCAN", "before_relaxation": {"source": "a calculated one from the Alexandria database", "space_group": "C2/m", "cell": {"a": 17.416, "b": 3.97, "c": 8, "beta": 103.41}, "sites": [["Sc", "4i", 0.1591, 0, 0.0711], ["Sc", "4i", 0.1608, 0, 0.592], ["Sc", "4i", 0.4975, 0, 0.2344], ["Ge", "2a", 0, 0, 0], ["Sb", "4i", 0.3321, 0, 0.6643], ["Se", "2c", 0, 0, 0.5], ["Se", "4i", 0.3316, 0, 0.1642]]}}, "notes_on_the_results": {"notes": ["Through its 3 Se, each Sc shares edges with 3 Sc, and corners with 9 Sc (Sc–Se–Sc 85 to 180°). That count leaves out Ge and Sb.", "The formation energy is relative to hcp Sc (ferromagnetic in r²SCAN, unlike the real metal; the moments lower that metal by about 40 meV per Sc atom), diamond Ge, rhombohedral Sb and trigonal Se.", "No lower state came from starting with parallel spins."]}, "run_times": {"relaxation_and_ground_state": ["The learned potential PET-MAD, first guess at the structure, which DFT may not use (12 atoms): 16 s on 4 vCPUs (AMD EPYC).", "r²SCAN single point, 2 runs (12 atoms): 16 s (36 k-points, spin-polarised) and 17 s (135 k-points, light settings) on 4 vCPUs (AMD EPYC).", "r²SCAN single point, 3 runs (12 atoms): from 9 s (135 k-points, spin-polarised, light settings) to 19 s (405 k-points) on 16 vCPUs (AMD EPYC), summing to 39 s.", "r²SCAN relaxation (12 atoms, 160 k-points, 5 steps): 16 s on 16 vCPUs (AMD EPYC).", "r²SCAN single point with band energies (12 atoms, 200 k-points, bands at 282 k-points): 22 s on 16 vCPUs (AMD EPYC).", "r²SCAN single point with density of states (12 atoms, 80 k-points, 640-point k-mesh for the density of states): 14 s on 16 vCPUs (AMD EPYC).", "r²SCAN+SOC single point with density of states (12 atoms, 80 k-points, 640-point k-mesh for the density of states): 36 s on 16 vCPUs (AMD EPYC).", "Together these used 37 vCPU-minutes."]}}